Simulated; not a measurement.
{"formula": "Cd4SeS3", "space_group": "R3m", "property": "piezoelectric response", "method": {"name": "r²SCAN+rVV10, from the Berry phases and stresses of strained cells, the Born charges and the vibrations at Γ, at 0 K, with the response to a field in r²SCAN", "program": "dft", "known_error": "In our tests of r²SCAN on three crystals like wurtzite, d₃₃ was 2 to 20% from the measured one, and a soft crystal's coefficients, or those whose electrons' and atoms' parts largely cancel, can be much further off."}, "notes": ["The coefficients are the independent ones of one domain, in Voigt's notation, with x along a and y in the plane of a and b. e is for a held strain, and d for a free crystal.", "The remaining notes are on the crystal's structure and ground state.", "The gap in r²SCAN+rVV10 is typically 20 to 30% too narrow, by our tests."], "caution": "The crystal's structure or ground state is in some doubt; see the notes after the results.", "values": {"largest_longitudinal_e_C_per_m2": 0.37, "largest_longitudinal_d_pC_per_N": 7.5, "largest_shear_d_pC_per_N": 12.9, "size_of_hydrostatic_d_pC_per_N": 0.1, "largest_longitudinal_g_mV_m_per_N": 88.5, "largest_thickness_coupling_k2_percent": 1.8, "largest_shear_thickness_coupling_k2_percent": 4.7, "largest_clamped_film_e31f_C_per_m2": 0.35, "largest_harvesting_figure_GPa": 1.5, "e_C_per_m2": {"e15": -0.17, "e22": 0.25, "e31": -0.17, "e33": 0.37}, "d_pC_per_N": {"d15": -7.5, "d22": 5.2, "d31": -3.7, "d33": 7.5}, "elastic_constants_GPa": {"C11": 87.1, "C12": 49.8, "C13": 44.8, "C33": 92.8, "C44": 13.2, "C14": 7.2}}, "structure": {"cell": {"a": 4.179, "c": 40.997}, "sites": [["Cd", "3a", 0, 0, 0], ["Cd", "3a", 0, 0, 0.2447], ["Cd", "3a", 0, 0, 0.4964], ["Cd", "3a", 0, 0, 0.7481], ["Se", "3a", 0, 0, 0.3091], ["S", "3a", 0, 0, 0.0617], ["S", "3a", 0, 0, 0.5582], ["S", "3a", 0, 0, 0.8099]], "relaxed_in": "r²SCAN+rVV10", "starting_structure": "a calculated one from the Alexandria database"}, "ground_state": {"method": "r²SCAN+rVV10", "program": "dft", "energy_above_hull_meV_per_atom": 7, "magnetic_order": "none"}, "notes_on_the_results": {"notes": ["The longitudinal e is largest in size along c, at +0.37 C/m². Of that, −0.71 comes from the electrons with the atoms held, and +1.08 from the atoms' shifts, to which the vibration at 190 cm⁻¹ (62% Se and 32% Cd, by kinetic energy) gives +0.55.", "A plate's most nearly longitudinal thickness vibration has a coupling k² of up to 1.8%, with the plate's normal along c. Along it, the static permittivity with the cell held is 9.2, and the stiffness against stretching is 93 GPa. A shear thickness vibration's k² is up to 4.7%, with the normal along (x, y, z) = (0.00, −0.58, 0.81).", "In a film that its substrate holds in the plane, the transverse coefficient e₃₁,f, which is the charge on its faces for a stretch in the plane, is up to 0.35 C/m² in size, with the film's normal along (x, y, z) = (0.00, −0.95, 0.32). The harvesting figure e₃₁,f²/ε is up to 1.5 GPa, with the normal along (x, y, z) = (0.00, −0.95, 0.33), where the film's relative permittivity is 9.3.", "In size, the largest longitudinal d is 7.5 pC/N, along c. The largest voltage coefficient g of a plate with electrodes on its faces, which is d over the free crystal's permittivity, both along its normal, is 88.5 mV m/N, along c. The largest shear coefficient of any cut is 12.9 pC/N in size, with the field along (x, y, z) = (0.00, −0.58, 0.82), and the shear in a plane that contains the field. The hydrostatic coefficient, which is the polarisation that an equal pressure on all sides gives, is 0.1 pC/N in size. For a field along the polar axis, in whichever sense gives the larger result, the least of the three principal strain coefficients is −3.7 pC/N.", "The remaining notes are on the crystal's structure and ground state.", "Another structure of this formula, one from Alexandria in space group Pmn2_1, lies 5 meV per atom below the crystal."]}, "run_times": {"this_property": ["r²SCAN+rVV10 finite-difference Γ-point phonons with their ground state (8 atoms, 128 k-points): 8.0 min on 16 vCPUs (Intel Xeon).", "r²SCAN DFPT permittivity and Born charges with their ground state (8 atoms, 128 k-points, 576-point k-mesh for the field's response in a reduced basis): 2.1 min on 16 vCPUs (AMD EPYC).", "r²SCAN+rVV10 single point with Berry-phase polarisation (8 atoms, 8×8×8 k-mesh): 74 s on 4 vCPUs (Intel Xeon).", "r²SCAN+rVV10 single point with Berry-phase polarisation, 4 runs (8 atoms, 8×8×8 k-mesh): 29 to 60 s each on 16 vCPUs, summing to 3.0 min.", "Together these used 3.6 vCPU-hours."]}}